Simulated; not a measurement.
{"reaction": "NbH5 + H2O → NbH4(OH) + H2", "what": "Exchange of H in niobium pentahydride with H2O, in the gas", "ligands": {"OH": "hydroxo"}, "about": "Each species is calculated as one uncharged molecule in vacuum, in its lowest form found, whatever its form in a real solid, liquid or vapour. Molecules are chosen to fill series, and some have never been made.", "series": ["Exchange of X in NbX5 with H2O, in the gas"], "method": {"program": "The DFT code, in Gaussian basis sets, with all electrons and scalar relativity (X2C).", "structures": "Shapes, conformers and spins were searched with the learned potential OrbMol-v2. The lowest few of each spin were then relaxed in PBE0-D3(BJ), which also gave the harmonic vibrations. That used x2c-TZVPPall on C and H, and the energies' basis on other atoms.", "energies": "Single points on those structures, each with a search for lower electronic states, in x2c-TZVPPall (quadruple zeta from K on) with added diffuse functions, and with no counterpoise correction. Open shells are unrestricted, and so is a singlet where that lowers it. Each species has the spin that is lowest in ωB97M-V, which is the main method. ωB97M(2) is a double hybrid.", "CCSD(T)": "On restricted Hartree–Fock orbitals, in x2c-TZVPPall, plus MP2's change on going to x2c-QZVPPall with added diffuse functions. Hf to Hg instead have cc-pwCVTZ-PP and cc-pwCVQZ-PP, with core potentials. The valence is correlated, with any shells just under it, and the rest is frozen. It isn't extrapolated to a complete basis.", "thermal_terms": "An ideal gas at 1 bar, of rigid rotors with PBE0-D3(BJ)'s unscaled harmonic vibrations. The entropy of modes under about 100 cm⁻¹ is damped by Grimme's formula. Only one conformer counts, so entropies and free energies of floppy molecules are rough. All the methods share these terms, and the spin–orbit shift.", "charges_and_bond_orders": "Intrinsic charges and spin populations come from the DFT code's own form of intrinsic atomic orbitals, and bond orders are Wiberg–Mayer indices in similar orbitals.", "spin_orbit_coupling": "Its shift is that of self-consistent two-component PBE0, in a triple-zeta basis with spin–orbit core potentials on heavy atoms. A light degenerate radical has its first-order lowering instead, and a free F, Cl or Br atom has its hydride's shift plus that lowering (an atom's from the DFT code's built-in PBE atom)."}, "check_against_measurements": "This reaction counts as unchecked, as the check had too few cases like it. On 30 measured exchange enthalpies (nearly all the mean, per ligand, of replacing all of a centre's halides, methyls or hydrides with HF or water), ωB97M-V is off by a mean of 5 kJ/mol (11%), and passes the marks that were set beforehand.", "check_of_the_search": "Of 139 random reactions that were searched again, with 2.5 times the effort and other random starts, 0 of 263 species and 2 of 32 saddles came out over 4 kJ/mol lower. The largest fall in a barrier was 41 kJ/mol (13%). The reaction enthalpies moved by a mean of 0.1 kJ/mol (0.04%). That leaves out 1 whose repeat hadn't ended.", "products_less_reactants": {"enthalpy_at_298_K_kJ_per_mol": {"ωB97M-V": -188.8, "PBE0-D3(BJ)": -185.6, "r²SCAN-D4": -199.0, "ωB97M(2)": -198.8, "CCSD(T)": -193.5}, "agreement": "The 5 values agree on its sign. They span 13 kJ/mol, or 7% of ωB97M-V's.", "its_parts_kJ_per_mol": {"ωB97M-V electronic energy": -180.5, "spin–orbit shift": 0.1, "PBE0-D3(BJ) zero-point energy": -8.6, "heating to 298 K": 0.2}, "PBE0-D3(BJ)_entropy_at_298_K_J_per_mol_K": -35, "ωB97M-V_Gibbs_energy_at_1_bar_kJ_per_mol": {"298 K": -178, "500 K": -172, "700 K": -167}, "D3(BJ)_dispersion's_part_of_PBE0's_value_kJ_per_mol": -1.7}, "barrier": {"path": "One step, in the reactant's spin, in which one molecule of the co-reactant binds to the centre, and passes a hydrogen to the leaving ligand's donor atom. No other mechanism was searched, and one may be faster. Any complex of the two reactants isn't calculated here. Where a Lewis acid meets a base such as NH3 or H2O, the barrier from their complex can be higher by 100 kJ/mol or more.", "search": "It's the lowest found in 16 tries with the learned potential OrbMol-v2, refined in ωB97M-V. It was followed downhill to both sides in ωB97M-V too.", "check_against_measurements": "This kind of step is unchecked, as the check had no such case. A check on 9 measured activation energies (of β-hydride elimination from alkyls of B, Al and Ga, and of the decay of SiH4, Si2H6 and GeH4) missed its marks, as only 5 gave a saddle in PBE0. With ωB97M-V added for such saddles, 9 of the same cases give one, and ωB97M-V is off by a mean of 10 kJ/mol (6.3%), and most on Si2H6, whose saddle lies under its products. Its changes between like molecules are 83% off, and too few are clear for a verdict.", "notes": ["PBE0-D3(BJ) gave no saddle here that could be followed down to both sides, so for this barrier the structures and vibrations of the saddle and the reactants are ωB97M-V's.", "The saddle lies below the separate reactants, which first bind to each other."], "from_the_separate_reactants_to_the_saddle_without_tunnelling": {"enthalpy_at_298_K_kJ_per_mol": {"ωB97M-V": -62.0, "PBE0-D3(BJ)": -76.3, "r²SCAN-D4": -82.4, "ωB97M(2)": -68.8, "CCSD(T)": -65.4}, "agreement": "The 5 values agree on its sign. They span 20 kJ/mol, or 33% of ωB97M-V's.", "its_parts_kJ_per_mol": {"ωB97M-V electronic energy": -60.4, "spin–orbit shift": 0.2, "ωB97M-V zero-point energy": 6.8, "heating to 298 K": -8.5}, "ωB97M-V_entropy_at_298_K_J_per_mol_K": -147, "ωB97M-V_Gibbs_energy_at_1_bar_kJ_per_mol": {"298 K": -18, "500 K": 12, "700 K": 42}, "D3(BJ)_dispersion's_part_of_PBE0's_value_kJ_per_mol": -5.2}, "saddle_in_ωB97M-V_with_PBE0's_charges_and_orders": {"imaginary_wavenumber_cm⁻¹": 1169, "breaking": [{"bond": "O–H", "length_Å": 1.164, "order": 0.45}, {"bond": "Nb–H", "length_Å": 1.843, "order": 0.54}], "forming": [{"bond": "H–H", "length_Å": 1.132, "order": 0.3}, {"bond": "Nb–O", "length_Å": 2.121, "order": 0.54}], "moving_hydrogen's_intrinsic_charge_e": 0.29, "centre's_intrinsic_charge_e": 0.86, "atoms_Å": "Nb 0.000 0.000 0.000; H 1.219 -0.458 1.094; H 0.324 -0.119 -1.720; H 0.840 1.363 0.711; H -0.435 -1.483 1.004; H 0.924 -1.363 -0.441; O -2.058 -0.099 0.501; H -1.460 -1.018 0.890; H -2.759 -0.377 -0.095"}}, "rates": {"method": "Transition-state theory for this one path, with no tunnelling or recrossing, for a free precursor molecule in 100 Pa of the co-reactant. It's capped where the step or its reverse would outrun the collisions of hard spheres 5 Å across. Where the two bind by over about 90 kJ/mol, most of the precursor can be held as their complex, and reacts more slowly than this. It's the forward rate alone, in the high-pressure limit, so a small molecule at a reactor's pressure can be far slower, and a surface far faster. The rates aren't checked against measurements, and an error of 10 kJ/mol changes one 8-fold at 300 °C. The methods share their entropies, whose error can be tenfold too, and isn't in the spread.", "200 °C": "In every method it's at the cap that the reactants' meeting sets, 10^7.0 per s, so the energies don't limit it.", "300 °C": "In every method it's at the cap that the reactants' meeting sets, 10^6.9 per s, so the energies don't limit it.", "400 °C": "In every method it's at the cap that the reactants' meeting sets, 10^6.9 per s, so the energies don't limit it."}, "species": [{"species": "NbH5", "name": "niobium pentahydride", "formula": "H5Nb", "spin": "singlet", "starts_relaxed": {"by the learned potential": 16, "by DFT, until clearly higher": 4}, "in_PBE0-D3(BJ)": {"bonds_to_the_centre": [{"ligand": "H", "count": 2, "distances_Å": {"Nb–H": 1.712}, "bond_order": 0.89, "relaxed_force_constant_N_per_m": 194, "ligand's_intrinsic_charge_e": -0.13}, {"ligand": "H", "count": 2, "distances_Å": {"Nb–H": 1.748}, "bond_order": 0.91, "relaxed_force_constant_N_per_m": 180, "ligand's_intrinsic_charge_e": -0.22}, {"ligand": "H", "count": 1, "distances_Å": {"Nb–H": 1.774}, "bond_order": 0.93, "relaxed_force_constant_N_per_m": 186, "ligand's_intrinsic_charge_e": -0.28}], "angles_degrees": {"H–Nb–H": [64, 70, 105, 116, 118, 120]}, "centre's_charge_e": {"intrinsic": 0.98, "Bader": 1.91}, "dipole_moment_D": 1.55, "highest_filled_level_eV": -8.3, "orbital_gap_eV": 5.17, "zero_point_energy_kJ_per_mol": 82.9, "entropy_at_298_K_J_per_mol_K": 260, "strongest_harmonic_infrared_bands_[cm⁻¹,km/mol]": [[334, 157], [1785, 417], [1809, 137], [1849, 218], [1894, 209]], "atoms_Å": "Nb 0.000 0.000 0.000; H 1.439 0.536 0.756; H -0.147 0.092 -1.740; H -0.198 1.643 0.564; H -0.902 -1.277 0.839; H 1.471 -0.467 -0.742"}}, {"species": "H2O", "name": "water", "formula": "H2O", "smiles": "O", "spin": "singlet"}, {"species": "NbH4(OH)", "name": "tetrahydrido(hydroxo)niobium", "formula": "H5NbO", "spin": "singlet", "starts_relaxed": {"by the learned potential": 24, "by DFT, until clearly higher": 4}, "in_PBE0-D3(BJ)": {"bonds_to_the_centre": [{"ligand": "H", "count": 1, "distances_Å": {"Nb–H": 1.787}, "bond_order": 0.89, "relaxed_force_constant_N_per_m": 181, "ligand's_intrinsic_charge_e": -0.3}, {"ligand": "H", "count": 2, "distances_Å": {"Nb–H": 1.736}, "bond_order": 0.88, "relaxed_force_constant_N_per_m": 200, "ligand's_intrinsic_charge_e": -0.18}, {"ligand": "H", "count": 1, "distances_Å": {"Nb–H": 1.717}, "bond_order": 0.8, "relaxed_force_constant_N_per_m": 205, "ligand's_intrinsic_charge_e": -0.14}, {"ligand": "OH", "count": 1, "distances_Å": {"Nb–O": 1.85}, "bond_order": 1.18, "relaxed_force_constant_N_per_m": 435, "ligand's_intrinsic_charge_e": -0.27}], "angles_degrees": {"H–Nb–H": [61, 110, 121, 122], "H–Nb–O": [99, 117, 121]}, "centre's_charge_e": {"intrinsic": 1.08, "Bader": 2.06}, "dipole_moment_D": 1.57, "highest_filled_level_eV": -7.71, "orbital_gap_eV": 5.25, "zero_point_energy_kJ_per_mol": 104.7, "entropy_at_298_K_J_per_mol_K": 283, "strongest_harmonic_infrared_bands_[cm⁻¹,km/mol]": [[441, 292], [830, 195], [1770, 372], [1860, 312], [3890, 203]], "atoms_Å": "Nb 0.000 0.000 0.000; H -1.390 -0.820 -0.767; H 1.285 0.214 -1.147; H 0.473 1.598 -0.416; H -0.546 1.314 0.995; O 0.921 -0.963 1.283; H 1.684 -0.733 1.818"}}, {"species": "H2", "name": "hydrogen", "formula": "H2", "smiles": "[H][H]", "spin": "singlet"}], "run_times": ["search over shapes, conformers and spins, with the learned potential OrbMol-v2, 4 runs (2 to 7 atoms): 10 to 33 s each on 4 vCPUs (AMD EPYC).", "PBE0-D3(BJ) relaxations and vibrations, in the DFT code, 4 runs (2 to 7 atoms): 3 to 210 s each on 4 vCPUs (AMD EPYC).", "single points in four functionals, with PBE0's charges and bond orders, in the DFT code, 7 runs (2 to 9 atoms): 9 to 91 s each on 4 vCPUs (AMD EPYC).", "PBE0 single points without and with spin–orbit coupling, in the DFT code, 7 runs (2 to 9 atoms): 3 to 11 s each on 4 vCPUs (AMD EPYC).", "CCSD(T) in a triple-zeta basis, and MP2 in a quadruple-zeta one, in the DFT code, 5 runs (2 to 6 atoms): 3 to 14 s each on 4 vCPUs (AMD EPYC).", "CCSD(T) in a triple-zeta basis, and MP2 in a quadruple-zeta one, in the DFT code, 2 runs (7 to 9 atoms): 15 to 24 s each on 8 vCPUs (AMD EPYC).", "search for the saddle point, with the learned potential OrbMol-v2 (9 atoms): 107 s on 4 vCPUs (AMD EPYC).", "PBE0-D3(BJ) saddle search and vibrations, in the DFT code (9 atoms): 252 s on 4 vCPUs (AMD EPYC).", "ωB97M-V saddle search, relaxations and vibrations, in the DFT code (9 atoms): 680 s on 4 vCPUs (AMD EPYC)."]}